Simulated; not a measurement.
{"series": "Wet etching by HF, with 3 further water molecules: SiF–OSi(OH)₃, with F or OSi(OH)₃ on the centre", "what_changes": "the number of OSi(OH)₃ groups on the centre", "about": "These values are gathered from the members' own records, and the series may have further members that aren't given here. A pair of members is compared in the methods that have both. The methods disagree on it if two put it in opposite orders, each by more than any stated margin, and it's otherwise too close to tell if one is within that margin. Signs are counted likewise. A percentage is null where the mean size is within the margin. Agreement between methods doesn't show that they're right.", "quantities": [{"quantity": "the free-energy barrier at 25 °C, in kJ/mol, as the largest rise from the separate reactants, their complex or an intermediate", "methods_and_checks": ["Each cluster is a free molecule, whose name gives the bond that breaks after a dash, or as atoms 1 and 2 of its SMILES, and one step's rate isn't a film's etch rate. The functionals' values are def2-TZVPD single points by PySCF 2.15.1, in SMD water unless another continuum is named, on B3LYP-D4's structures, which a learned potential proposed, and with B3LYP-D4's vibrations. Any CCSD(T) is Psi4 1.11's DLPNO, with MP2's correction to the basis limit and ωB97M-V's solvation. The separate reactants are the cluster alone, and the etchant with its waters, each at 1 mol/L but for water, which is pure. Every method's barrier is along the path whose top is the lowest found by ωB97M-V, though it may start from a minimum beside that path, and every method's highest free energy is on that same path, which needn't be the lowest by the other methods. These calculations missed their check against measurements. ωB97M-V's barriers are 13 kJ/mol (17%) off on average for molecules in water, and order 49 of 53 clearly different pairs rightly, but its differences are about as far off as the measured ones are large. Against films' etch rates it's 27 kJ/mol (30%) off for Si, Ge and their compounds, and 44 (54%) too low for metals' oxides. It orders only 24 of 35 clear pairs of films rightly, and wrongly makes nitride faster than silica in dilute HF, and Ge slower than Si in H₂O₂."], "members": [{"member": "SiF₃–OSi(OH)₃", "note": "Associative.", "ωB97M-V": 27.2, "PBE0-D3(BJ)": 35.4, "r²SCAN-D4": 28.3, "LC-ωPBE-D3(BJ)": 31.3, "CCSD(T)": 35.8, "ωB97M-V in C-PCM": 34.0}, {"member": "Si(OSi(OH)₃)F₂–OSi(OH)₃", "note": "Associative.", "ωB97M-V": 36.1, "PBE0-D3(BJ)": 35.5, "r²SCAN-D4": 28.2, "LC-ωPBE-D3(BJ)": 40.2, "ωB97M-V in C-PCM": 41.6}, {"member": "Si(OSi(OH)₃)₂F–OSi(OH)₃", "note": "Associative.", "ωB97M-V": 53.0, "LC-ωPBE-D3(BJ)": 55.3, "ωB97M-V in C-PCM": 63.2}]}, {"quantity": "the path's highest free energy above the separate reactants at 25 °C, in kJ/mol", "methods_and_checks": ["Each cluster is a free molecule, whose name gives the bond that breaks after a dash, or as atoms 1 and 2 of its SMILES, and one step's rate isn't a film's etch rate. The functionals' values are def2-TZVPD single points by PySCF 2.15.1, in SMD water unless another continuum is named, on B3LYP-D4's structures, which a learned potential proposed, and with B3LYP-D4's vibrations. Any CCSD(T) is Psi4 1.11's DLPNO, with MP2's correction to the basis limit and ωB97M-V's solvation. The separate reactants are the cluster alone, and the etchant with its waters, each at 1 mol/L but for water, which is pure. Every method's barrier is along the path whose top is the lowest found by ωB97M-V, though it may start from a minimum beside that path, and every method's highest free energy is on that same path, which needn't be the lowest by the other methods. These calculations missed their check against measurements. ωB97M-V's barriers are 13 kJ/mol (17%) off on average for molecules in water, and order 49 of 53 clearly different pairs rightly, but its differences are about as far off as the measured ones are large. Against films' etch rates it's 27 kJ/mol (30%) off for Si, Ge and their compounds, and 44 (54%) too low for metals' oxides. It orders only 24 of 35 clear pairs of films rightly, and wrongly makes nitride faster than silica in dilute HF, and Ge slower than Si in H₂O₂."], "members": [{"member": "SiF₃–OSi(OH)₃", "ωB97M-V": 24.3, "PBE0-D3(BJ)": 28.1, "r²SCAN-D4": 19.2, "LC-ωPBE-D3(BJ)": 27.0, "CCSD(T)": 35.8, "ωB97M-V in C-PCM": 34.0}, {"member": "Si(OSi(OH)₃)F₂–OSi(OH)₃", "ωB97M-V": 36.1, "PBE0-D3(BJ)": 35.5, "r²SCAN-D4": 28.2, "LC-ωPBE-D3(BJ)": 40.2, "ωB97M-V in C-PCM": 41.6}, {"member": "Si(OSi(OH)₃)₂F–OSi(OH)₃", "ωB97M-V": 53.0, "r²SCAN-D4": 46.2, "LC-ωPBE-D3(BJ)": 55.3, "ωB97M-V in C-PCM": 63.2}]}, {"quantity": "the free energy of the whole reaction with the neutral reagent, between separate molecules with no explicit water at 25 °C, in kJ/mol", "methods_and_checks": ["Each cluster is a free molecule, whose name gives the bond that breaks after a dash, or as atoms 1 and 2 of its SMILES, and one step's rate isn't a film's etch rate. The functionals' values are def2-TZVPD single points by PySCF 2.15.1, in SMD water unless another continuum is named, on B3LYP-D4's structures, which a learned potential proposed, and with B3LYP-D4's vibrations. Any CCSD(T) is Psi4 1.11's DLPNO, with MP2's correction to the basis limit and ωB97M-V's solvation. The separate reactants are the cluster alone, and the etchant with its waters, each at 1 mol/L but for water, which is pure.", "Against eight measured equilibria, ωB97M-V's net reactions are 28 kJ/mol (109%) too favourable for the four in which HF replaces a borate's OH, and 6 (47%) off on average for the rest.", "Against the NBS tables (Wagman et al., J. Phys. Chem. Ref. Data 11, Suppl. 2, 1982), ωB97M-V in SMD hydrates a lone HF 14 kJ/mol (43%) too weakly, and a water 4 kJ/mol (16%) too strongly, which by itself makes the side with HF too high."], "members": [{"member": "SiF₃–OSi(OH)₃", "ωB97M-V": -12.5, "PBE0-D3(BJ)": -11.0, "r²SCAN-D4": -15.7, "LC-ωPBE-D3(BJ)": -8.5, "CCSD(T)": -12.9, "ωB97M-V in C-PCM": -8.7}, {"member": "Si(OSi(OH)₃)F₂–OSi(OH)₃", "ωB97M-V": -17.3, "PBE0-D3(BJ)": -13.8, "r²SCAN-D4": -18.5, "LC-ωPBE-D3(BJ)": -13.8, "CCSD(T)": -19.0, "ωB97M-V in C-PCM": -12.8}, {"member": "Si(OSi(OH)₃)₂F–OSi(OH)₃", "ωB97M-V": -15.2, "PBE0-D3(BJ)": -9.4, "r²SCAN-D4": -15.6, "LC-ωPBE-D3(BJ)": -10.3, "CCSD(T)": -14.7, "ωB97M-V in C-PCM": -9.6}], "agreement": {"margin": 4.0, "all methods": {"on_each_member's_sign": {"agree": 3, "disagree": 0}, "on_each_pair's_order": {"agree": 0, "disagree": 0, "too_close_to_tell": 3}}, "PBE0-D3(BJ) against ωB97M-V": {"on_each_member's_sign": {"agree": 3, "disagree": 0}, "on_each_pair's_order": {"agree": 0, "disagree": 0, "too_close_to_tell": 3}, "mean_difference": 3.6, "mean_absolute_difference_as_percent_of_the_mean_size": 24.0, "mean_absolute_difference_in_changes_between_members_as_percent_of_their_mean_size": null}, "r²SCAN-D4 against ωB97M-V": {"on_each_member's_sign": {"agree": 3, "disagree": 0}, "on_each_pair's_order": {"agree": 0, "disagree": 0, "too_close_to_tell": 3}, "mean_difference": -1.6, "mean_absolute_difference_as_percent_of_the_mean_size": 10.7, "mean_absolute_difference_in_changes_between_members_as_percent_of_their_mean_size": null}, "LC-ωPBE-D3(BJ) against ωB97M-V": {"on_each_member's_sign": {"agree": 3, "disagree": 0}, "on_each_pair's_order": {"agree": 1, "disagree": 0, "too_close_to_tell": 2}, "mean_difference": 4.13, "mean_absolute_difference_as_percent_of_the_mean_size": 27.6, "mean_absolute_difference_in_changes_between_members_as_percent_of_their_mean_size": null}, "CCSD(T) against ωB97M-V": {"on_each_member's_sign": {"agree": 3, "disagree": 0}, "on_each_pair's_order": {"agree": 1, "disagree": 0, "too_close_to_tell": 2}, "mean_difference": -0.533, "mean_absolute_difference_as_percent_of_the_mean_size": 5.8, "mean_absolute_difference_in_changes_between_members_as_percent_of_their_mean_size": null}, "ωB97M-V in C-PCM against ωB97M-V": {"on_each_member's_sign": {"agree": 3, "disagree": 0}, "on_each_pair's_order": {"agree": 1, "disagree": 0, "too_close_to_tell": 2}, "mean_difference": 4.63, "mean_absolute_difference_as_percent_of_the_mean_size": 30.9, "mean_absolute_difference_in_changes_between_members_as_percent_of_their_mean_size": null}}}]}